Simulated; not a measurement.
{"formula": "BiAm3Sn4O14", "space_group": "R-3m", "property": "magnetic ground state among collinear orders", "method": {"name": "r²SCAN", "program": "dft", "known_error": "On compounds of Ce, Yb and the actinides in our tests, it told rightly whether a magnet has a net moment or is an antiferromagnet in 29 of 41, and gave moments to 30 of 43 that have no magnetic order."}, "notes": ["The moments are spins alone, and a site's is that within a sphere whose radius is about 0.4 of its atom's shortest bond.", "A label such as O1 counts that element's sites, in the structure's order.", "The values with spin–orbit coupling rest on a further run, with no atom moved and the spins started along c. All the others leave it out.", "Nearly all the compounds of Am from which the hull is built are copies of like elements' compounds, so a missing competing phase is likelier than usual.", "A partly filled 5f shell has several states in r²SCAN, and a calculation can end in one that is up to 0.1 eV per atom above the lowest, with another gap and another ranking of the magnetic orders. In our tests against measurement, r²SCAN bound trivalent americium too weakly, by about 0.8 eV for each Am atom, and tetravalent by 0.4. So it can make americium divalent where it really isn't.", "The moments on americium are the spins alone, without the orbital moment. In trivalent americium, the usual kind, the orbital moment cancels the spin, so americium may really have no moment.", "r²SCAN puts the filled 5f levels of americium too high and the empty ones too low, so the real gap may be much wider than r²SCAN's, as it was by 1.5 to 2 eV in our tests of three dioxides."], "caution": "Some of these results are doubtful; see the notes after them.", "values": {"magnetic_order": "ferromagnetic", "kind_of_order_is_decided_in_this_method": false, "net_moment_μB_per_formula_unit": 18.0, "magnetisation_T": 0.71, "site_moments_μB": {"Am": 5.39, "O1": -0.05}, "with_spin_orbit": {"sizes_of_spin_moments_μB": {"Am": 5.21}, "net_spin_moment_μB_per_formula_unit": 17.5}, "without_it_on_the_same_k_points": {"sizes_of_spin_moments_μB": {"Am": 5.39}, "net_spin_moment_μB_per_formula_unit": 18.0}, "list_of_orders": [{"order": "spins opposed in none of the Am–Am pairs at 3.75 Å and half at 6.48 Å", "energy_meV_per_magnetic_atom": -0.2}, {"order": "parallel spins", "energy_meV_per_magnetic_atom": 0}, {"order": "spins opposed in 1/3 of the Am–Am pairs at 3.75 Å and 2/3 at 6.48 Å", "energy_meV_per_magnetic_atom": 4.9}, {"order": "spins opposed in 1/3 of the Am–Am pairs at 3.75 Å and half at 6.48 Å", "energy_meV_per_magnetic_atom": 5.0}]}, "structure": {"cell": {"a": 7.49, "c": 18.314}, "sites": [["Bi", "3a", 0, 0, 0], ["Am", "9d", 0.5, 0, 0.5], ["Sn", "3b", 0, 0, 0.5], ["Sn", "9e", 0.5, 0, 0], ["O", "6c", 0, 0, 0.1263], ["O", "18h", 0.1379, 0.8621, 0.6943], ["O", "18h", 0.1389, 0.8611, 0.4445]], "relaxed_in": "r²SCAN", "starting_structure": "a guess, made by putting other elements into another crystal's structure, with its cell estimated from like compounds, by learned potentials and a fit to DFT's volumes"}, "ground_state": {"method": "r²SCAN", "program": "dft", "energy_above_hull_meV_per_atom": 6}, "notes_on_the_results": {"notes": ["By their coarse meshes of k-points, the list's energies can be several meV off.", "The magnetic order is undecided, since the lowest states are too close to rank with confidence. One of them has opposed spins and no net moment, and the values are for another.", "No state is clearly lower than this one, of those found from eight collinear starts. The list's distances and energies, per Am, are from rougher runs with fewer k-points, on the structure relaxed from parallel spins. With the full k-points, and relaxed only where that promised a gain, the best other state lies 0.2 meV per Am lower. That is so slight that parallel spins are shown by convention. The gap depends on the order: in r²SCAN and on the same k-points, another state, with opposed spins and no net moment, has a gap that is 0.12 eV wider. The list leaves out further states, from +9.3 up."]}}